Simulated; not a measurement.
{"formula": "Zn0.875Mg0.125TiO3", "space_group": "R-3", "property": "random alloy", "of": {"alloy": "Zn1-xMgxTiO3", "x": 0.125}, "method": {"name": "r²SCAN on a special quasirandom cell of 120 atoms, at 0 K and without the entropy of mixing; the gap is HSE06's without spin–orbit coupling, self-consistent on one k-point, plus what a dense mesh adds in the end members, and with degenerate band edges averaged", "program": "The DFT code, and icet 4.0 for the arrangement"}, "notes": ["A point with no name holds a band edge of an end member, and in the alloy may lie on a valley's slope.", "In our tests two codes' mixing energies differed by up to 1.3 meV per atom, which here would be 0.06 eV in the interaction parameter.", "The cell holds only 3 Mg atoms, so it is a rough stand-in for a random alloy, above all for the bowing.", "The distances are means over each shared site's 6 nearest atoms.", "The formation energy is relative to hcp Mg, hcp Zn, ω-Ti (lower in r²SCAN than its usual form) and O₂ molecules.", "Coordinates of k are in the reciprocal axes of the conventional cell."], "caution": "Some of these results are doubtful; see the notes after them.", "structure": {"cell": {"a": 5.069, "c": 13.879}, "sites": [[{"Zn": 0.875, "Mg": 0.125}, "6c", 0, 0, 0.1401], ["Ti", "6c", 0, 0, 0.3544], ["O", "18f", 0.0165, 0.3704, 0.9208]], "relaxed_in": "r²SCAN", "starting_structure": "one between the relaxed ZnTiO3 and MgTiO3, both begun in the structure of ZnTiO3, which is a calculated one from the Materials Project"}, "values": {"band_gap_eV": 4.8, "band_gap_with_spin_orbit_eV": 4.8, "gap_type": null, "valence_top_at": "near k = (0.52, −0.42, 0.21)", "conduction_bottom_at": "near k = (0.09, 0.39, 0.33)", "least_direct_gap_eV": 4.85, "gaps_to_the_conduction_edge_at_other_points_eV": {"near k = (0.13, 0.11, 0.35)": 5.03}, "bowing_at_this_x_eV": 0.42, "end_members_gaps_in_this_structure_eV": {"ZnTiO3": 4.77, "MgTiO3": 5.31}, "mixing_energy_meV_per_atom": -0.4, "interaction_parameter_eV_per_shared_site": -0.016, "formation_energy_eV_per_atom": -2.729, "density_g_per_cm3": 5.04, "volume_Å3_per_atom": 10.29, "volume_above_vegards_law_percent": 0.0, "mean_nearest_neighbour_distances_Å": {"Zn–O": 2.12, "Mg–O": 2.1}}, "ground_state": {"method": "r²SCAN", "program": "dft", "energy_above_hull_meV_per_atom": 9}, "notes_on_the_results": {"notes": ["The direct and indirect gaps are too close to tell which is the smaller.", "Among measured and predicted phases the hull is of Zn2Ti3O8 (P4_332), MgZnTiO4 (P4_322) and ZnO (P6_3mc), and lies 9 meV per atom below the end members in this structure, from which the mixing energy is taken.", "The structure is the supercell's average, in ZnTiO3's symmetry, and the atoms lie up to 0.08 Å from its sites. A learned potential took the relaxation's first steps, and DFT finished it."], "on_the_method": {"known_error": "In our tests on 35 oxides of early transition metals to which it gave over 4 eV, HSE06's gap was always wider than the measured one, mostly an edge of absorption, by 1.0 eV on average."}}, "run_times": {"this_property": ["r²SCAN single point, 2 runs (10 atoms): 6 s (432 k-points) and 9 s (98 k-points, spin-polarised) on 4 vCPUs (Intel Xeon).", "r²SCAN relaxation (10 atoms, 98 k-points, 5 steps): 7 s on 4 vCPUs (Intel Xeon 6975P-C).", "r²SCAN single point with band energies, 3 runs (10 atoms, 98 k-points): from 5 s (bands at 30 k-points) to 11 s (bands at 31 k-points) on 4 vCPUs (Intel Xeon), summing to 23 s.", "The learned potential PET-MAD, first guess at the structure, which DFT may not use (10 atoms): 11 s on 4 vCPUs (AMD EPYC).", "r²SCAN single point, 4 runs (10 atoms): from 8 s (98 k-points, spin-polarised) to 13 s (432 k-points) on 4 vCPUs, summing to 41 s.", "r²SCAN relaxation (10 atoms, 98 k-points, 6 steps): 11 s on 4 vCPUs (Intel Xeon).", "r²SCAN relaxation (120 atoms, 2×2×2 k-mesh, 4 steps): 44 s on 16 vCPUs (AMD EPYC).", "r²SCAN single point with band energies, 5 runs (10 atoms): from 6 s (12 k-points, bands at 4 k-points) to 12 s (98 k-points, bands at 66 k-points) on 4 vCPUs (Intel Xeon), summing to 45 s.", "r²SCAN single point with band energies (120 atoms, 1 k-point, bands at 10 k-points): 35 s on 16 vCPUs (AMD EPYC).", "The learned potential PET-MAD, relaxations of the shaken end members, with the choice of their supercell (120 atoms): 42 s on 4 vCPUs (AMD EPYC).", "HSE06 single point with band energies, 4 runs (10 atoms, bands at 4 k-points): from 8 s (12 k-points) to 19 s (4×4×4 k-mesh) on 16 vCPUs, summing to 52 s.", "icet and the learned potential PET-MAD, search for a special quasirandom structure, and its relaxation to start DFT from (120 atoms): 26 s on 4 vCPUs (AMD EPYC).", "r²SCAN+SOC single point with band energies, 2 runs (10 atoms, 12 k-points, bands at 4 k-points): 12 to 13 s each on 4 vCPUs (Intel Xeon).", "HSE06 single point with unfolded bands (120 atoms, 1 k-point, bands at 4 k-points): 19 min on 16 vCPUs (AMD EPYC).", "Together these used 6.0 vCPU-hours.", "Its runs, timed or not, include those on its pure end members."]}}